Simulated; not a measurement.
{"formula": "K2HI2O6Cl", "space_group": "Pca2_1", "property": "band gap", "method": {"name": "HSE06, without phonons or spin–orbit coupling, but for the values that name the coupling", "program": "dft", "known_error": "In our tests on crystals other than halides to which it gave 4 to 6 eV, HSE06 missed 14 measured band gaps by 0.4 eV on average, nearly always too narrow, and 28 edges of absorption by as much, either way."}, "notes": ["The change that spin–orbit coupling makes to the gap is from HSE06 made self-consistent with it."], "values": {"band_gap_eV": 4.29, "gap_type": "direct", "valence_top_at": "Γ", "conduction_bottom_at": "Γ", "least_direct_gap_eV": 4.29, "band_gap_with_spin_orbit_eV": 4.22, "least_direct_gap_with_spin_orbit_eV": 4.22}, "structure": {"cell": {"a": 15.07, "b": 6.55, "c": 8.596}, "sites": [["K", "4a", 0.0169, 0.0226, 0], ["K", "4a", 0.2331, 0.5604, 0.0103], ["H", "4a", 0.1034, 0.2858, 0.7366], ["I", "4a", 0.0359, 0.4996, 0.2647], ["I", "4a", 0.2178, 0.0622, 0.2721], ["Cl", "4a", 0.1246, 0.7783, 0.7276], ["O", "4a", 0.038, 0.2623, 0.7255], ["O", "4a", 0.0559, 0.4438, 0.0632], ["O", "4a", 0.1137, 0.1876, 0.3321], ["O", "4a", 0.1299, 0.6595, 0.3057], ["O", "4a", 0.1939, 0.0139, 0.0702], ["O", "4a", 0.2135, 0.2882, 0.7545]], "relaxed_in": "r²SCAN", "starting_structure": "a calculated one from the Materials Project"}, "ground_state": {"method": "r²SCAN", "program": "dft", "energy_above_hull_meV_per_atom": 0, "band_gap_eV": 3.54, "band_gap_with_spin_orbit_eV": 3.47, "magnetic_order": "none"}, "run_times": {"this_property": ["HSE06 single point with band energies (48 atoms, 8 k-points, bands at 4 k-points): 51 s on 32 vCPUs (Intel Xeon).", "HSE06 single point (48 atoms, 6 k-points): 27 s on 32 vCPUs (Intel Xeon).", "HSE06+SOC single point (48 atoms, 6 k-points): 4.5 min on 32 vCPUs (Intel Xeon).", "Together these used 3.1 vCPU-hours."]}}